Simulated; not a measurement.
{"formula": "Rb2CdSnO4", "space_group": "I-4", "property": "Mössbauer parameters", "of": {"nucleus": "119Sn"}, "method": {"name": "r²SCAN", "program": "dft", "known_error": "In our tests its isomer shifts missed 27 measured ones by 0.12 mm/s on average, and its splittings were typically a quarter off, and too large for tin(II)."}, "notes": ["The parameters are for atoms at rest. Velocities are for the γ ray of 23.87 keV. The splitting has the sign of eQVzz, for the excited level's tabulated quadrupole moment Q of −132 mb (Stone, IAEA, INDC(NDS)-0833, 2021).", "The isomer shift is against CaSnO₃ or SnO₂, from the density at the nucleus by a straight line that is fitted to the measured shifts of 27 sites. How well it ranks similar crystals hasn't been tested.", "Spin–orbit coupling is left out, which can move the gradients at and beside Sn. In our tests it moved some heavy elements' by next to nothing, and Bi's in Bi₂Se₃ by over half.", "The remaining notes are on the crystal's structure and ground state.", "The gap of an oxide of Zn, Cd, In or tetravalent Sn in r²SCAN is often half the real one."], "values": {"sites": {"Sn": {"isomer_shift_mm_per_s": 0.61, "quadrupole_splitting_mm_per_s": -0.49, "Vzz_1e21_V_per_m2": 5.95, "asymmetry": 0.0, "Vzz_axis": "along c"}}}, "structure": {"cell": {"a": 6.238, "c": 7.967}, "sites": [["Rb", "2a", 0, 0, 0], ["Rb", "2c", 0, 0.5, 0.25], ["Cd", "2b", 0, 0, 0.5], ["Sn", "2d", 0, 0.5, 0.75], ["O", "8g", 0.1486, 0.2749, 0.6227]], "relaxed_in": "r²SCAN", "starting_structure": "a calculated one, made by putting other elements into a structure from the Materials Project or the Crystallography Open Database and relaxing it with the learned potential PET-OMat"}, "ground_state": {"method": "r²SCAN", "program": "dft", "energy_above_hull_meV_per_atom": 47, "magnetic_order": "none"}, "notes_on_the_results": {"notes": ["By Löwdin's projections, Sn's valence shell holds 0.89 s and 1.59 p electrons, of which the p orbital along the axis of Vzz holds 0.54 electrons, and the two across it 0.52 each on average. These counts move charge from anions to cations, so they compare only between sites with like neighbours, and to about 0.03 electron. In our tests an imbalance of under 0.2 electron followed the gradient poorly. In a few test crystals an s electron was worth about +3.6 mm/s of shift, and a p electron −0.4.", "The remaining notes are on the crystal's structure and ground state.", "The crystal's relaxation began in space group C2 with 8 atoms in the primitive cell, and ended within 0.03 Å of the higher symmetry of space group I-4."]}, "run_times": {"this_property": ["r²SCAN single point with electric field gradients (8 atoms, 294 k-points): 38 s on 4 vCPUs (Intel Xeon).", "r²SCAN single point (8 atoms, 294 k-points): 50 s on 4 vCPUs (Intel Xeon).", "Together these used 5.9 vCPU-minutes."]}}